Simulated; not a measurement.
{"material": "amorphous Fe₇₆Co₁₄B₁₀", "nominal_atomic_percent": {"B": 10.0, "Co": 14.0, "Fe": 76.0}, "how_its_cells_were_made": "The learned potential PET-OMat-S 1.0 cooled 4 melts of about 100 atoms (starting temperature 2600 to 2800 K) at 70 to 77 K/ps, with its pressure corrected to DFT's, to 45% of their starting temperature, and then to 300 K in a few ps. VASP, in r²SCAN at one k-point, with collinear spin from a ferromagnetic start, then relaxed each glass's atoms and volume at 0 K. So fast a quench leaves more disorder than a real glass has, and the composition may really crystallise or unmix.", "cell": "Number 4 of 4. One cell's values scatter about the glass's.", "atoms_in_the_cell": {"B": 10, "Co": 14, "Fe": 76}, "structure": {"method": "A learned potential's quench, relaxed in r²SCAN by VASP.", "cubic_cell_side_angstrom": 10.378, "positions_angstrom": {"B": [[2.63, 2.51, 4.16], [6.34, 2.01, 8.01], [2.21, 9.18, 10.18], [4.3, 2.06, 1.22], [9.75, 9.23, 8.41], [5.55, 0.67, 5.22], [1.51, 0.11, 0.82], [2.35, 5.66, 9.43], [0.61, 6.62, 1.53], [4.68, 4.62, 5.93]], "Co": [[3.69, 8.5, 6.08], [5.44, 8.23, 8.08], [7.7, 5.59, 3.99], [9.32, 3.68, 4.51], [0.24, 5.92, 10.07], [7.49, 0.59, 0.97], [2.71, 3.27, 6.21], [7.25, 5.92, 8.08], [1.76, 5.77, 3.15], [9.2, 1.18, 4.67], [4.03, 5.56, 2.02], [5.3, 6.51, 4.5], [3.33, 0.7, 10.28], [0.79, 10.37, 9.21]], "Fe": [[9.95, 5.13, 2.65], [8.81, 1.97, 2.49], [4.66, 1.85, 3.76], [4.66, 9.56, 3.78], [9.28, 5.48, 6.25], [1.04, 4.65, 5.01], [1.14, 1.43, 5.12], [3.48, 0.85, 5.82], [9.97, 2.18, 8.88], [0.59, 0.28, 2.7], [1.3, 7.39, 5.44], [5.39, 2.67, 6.14], [6.3, 2.19, 2.07], [3.28, 9.84, 8.27], [7.04, 7.92, 3.64], [3.24, 7.39, 3.78], [1.11, 7.91, 8.8], [2.32, 9.63, 4.33], [5.66, 4.29, 3.45], [0.34, 8.66, 0.78], [7.79, 2.79, 10.26], [1.4, 3.81, 8.9], [6.78, 8.83, 1.52], [7.69, 9.0, 7.73], [3.48, 4.43, 4.24], [4.06, 2.21, 8.14], [6.13, 9.86, 9.66], [0.07, 9.49, 4.79], [9.78, 8.02, 6.71], [1.57, 2.2, 0.4], [9.41, 7.17, 4.28], [9.32, 4.56, 8.54], [2.79, 9.18, 1.87], [8.09, 2.95, 7.23], [3.2, 7.2, 8.1], [7.32, 0.89, 6.27], [5.9, 4.01, 8.56], [5.59, 1.77, 10.0], [8.59, 9.17, 10.23], [3.56, 3.67, 10.15], [7.83, 4.12, 2.15], [8.26, 9.31, 5.23], [7.18, 2.64, 4.41], [5.65, 4.06, 0.82], [9.93, 3.64, 0.55], [4.22, 8.57, 10.16], [6.91, 0.25, 3.56], [4.8, 6.0, 9.84], [4.74, 7.75, 1.93], [2.78, 1.08, 2.51], [7.79, 5.25, 10.34], [1.72, 4.73, 1.01], [9.85, 0.94, 0.63], [1.5, 9.57, 6.73], [8.94, 9.45, 2.64], [3.1, 6.0, 5.89], [0.89, 8.03, 2.97], [3.55, 4.69, 7.93], [5.01, 0.11, 1.58], [9.74, 0.45, 6.92], [0.09, 3.16, 6.67], [6.49, 6.19, 1.85], [1.73, 1.52, 7.69], [8.8, 7.11, 1.49], [9.12, 7.16, 8.88], [5.36, 0.24, 7.4], [1.04, 5.75, 7.46], [3.21, 3.4, 2.24], [7.99, 0.78, 8.8], [6.78, 7.46, 9.94], [5.97, 9.0, 5.7], [5.22, 6.3, 6.97], [0.79, 2.86, 2.87], [7.46, 7.1, 6.01], [6.81, 4.64, 5.95], [2.48, 7.08, 0.61]]}}, "density": {"method": "The volume that VASP's r²SCAN gave after the learned potential's quench.", "known_error": "Against 31 measured amorphous metals it was 3% high on average, and its root-mean-square error in a change was 9%.", "g_per_cm3": 7.69}}